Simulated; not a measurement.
{"formula": "HfMo2", "space_group": "P6_3/mmc", "property": "optical response and colour of a metal", "method": {"name": "r²SCAN", "program": "dft", "known_error": "In our tests on 21 metals, its reflectance near 633 nm missed the measured one by 4 percentage points in the median, but by 19 to 28 in copper, TiN and AuAl₂, and in an earlier test by 38 in VN."}, "notes": ["The spectrum is that of independent particles, without local fields or spin–orbit coupling. The free electrons' damping isn't calculated, but taken as 0.1 eV. The transitions between bands are smeared by 0.1 eV, and their lifetimes, which would smooth peaks and dips, are left out.", "A reflectance is a flat surface's at normal incidence, and the colour is that of its mirror reflection in daylight. They and ε are means over polarisations. The film is free-standing and has that mean ε, and the sunlight is AM1.5G. The sphere is far smaller than the wavelength, and a value for a range is a mean over photon energy.", "The lowest plasmon is taken as the first energy at which ε₁ rises through zero with an ε₂ under 2, or under 5 if that zero is sharp. The strongest peak of energy loss can lie far higher. Over 8 eV ε₁ often grazes zero, so the plasmon can be many eV wide, and another zero could have counted. Its energy hasn't been tested against measurement."], "structure": {"cell": {"a": 5.353, "c": 17.341}, "sites": [["Hf", "4e", 0, 0, 0.0949], ["Hf", "4f", "1/3", "2/3", 0.1564], ["Mo", "4f", "1/3", "2/3", 0.6234], ["Mo", "6g", 0.5, 0, 0], ["Mo", "6h", 0.8365, 0.673, 0.25]], "relaxed_in": "r²SCAN", "starting_structure": "a calculated one from the Materials Project"}, "values": {"unscreened_plasma_energy_of_free_electrons_eV": 4.04, "least_unscreened_plasma_energy_over_polarisations_eV": 3.53, "polarisation_of_plasmon_and_onset": "across c", "lowest_plasmon_eV": 20.42, "interband_onset_eV": null, "reflectance_percent": {"450 nm": 61, "550 nm": 64, "633 nm": 66, "650 nm": 66}, "permittivity_at_633_nm": {"ε1": -3.9, "ε2": 39}, "interband_ε2": {"0.5 eV": 65, "0.75 eV": 49, "1 eV": 46, "1.25 eV": 46, "1.5 eV": 49, "2 eV": 38, "3 eV": 21, "5 eV": 11}, "plasmonic_quality_−ε1/ε2_at_633_nm": 0.1, "colour_CIELAB": {"L*": 84, "a*": 0, "b*": 3, "C*": 3}, "sunlight_absorbed_by_an_opaque_piece_percent": 36, "daylight_through_a_10_nm_film_percent": 12, "width_of_hyperbolic_range_eV": 0.0, "absorption_of_a_small_sphere_in_water_um2_per_um3": {"400 to 700 nm": 9.6, "700 to 1350 nm": 2.7}, "mean_interband_ε2_from_800_to_2500_nm": 50}, "ground_state": {"method": "r²SCAN", "program": "dft", "energy_above_hull_meV_per_atom": 8, "magnetic_order": "none"}, "notes_on_the_results": {"notes": ["The free electrons' plasma energy is 4.04 eV (4.3 across c and 3.5 along c). The plasmon is given for light polarised across c, where the crystal conducts best. That polarisation's ε₁ first rises through zero at 0.71 eV, but with an ε₂ of 57 that is too damped to count as a plasmon. The lowest zero that is sharp, or has little loss, is the plasmon at 20.42 eV.", "For light polarised across c, the ε₂ of the transitions between bands is already over 1 at 0.3 eV, the lowest energy that is looked at, so no onset is given. A clear window, in which it stays under 1 just above the plasmon, is looked for only where the plasmon lies under 5 eV.", "At 633 nm, depending on the polarisation, it reflects 64% across c and 68% along c, a contrast of 4 points.", "The absorption of a small sphere of it in water has no strong, clear peak between 0.5 and 5 eV, but rises to 50 μm² per μm³ by 5 eV. The sphere's plasmon needs ε₁ near −3.5 and a small ε₂.", "From 1.73 eV to 1.82 eV, ε₁ is negative for one polarisation and positive for another. But to count as hyperbolic it has to be larger in size than ε₂ in both, and no such range is 0.05 eV wide. Within that stretch it comes nearest at 1.75 eV, where ε is 1.8 + 44i across c and −1.9 + 54i along c.", "The remaining notes are on the crystal's structure and ground state.", "The crystal lies 8 meV per atom above another structure of this formula, a measured one (COD 1522747) in space group Fd-3m."]}, "run_times": {"this_property": ["r²SCAN single point with independent-particle optics (24 atoms, 192 k-points, 465 bands, k·p interpolation between the k-points): 2.7 min on 16 vCPUs (Intel Xeon)."]}}